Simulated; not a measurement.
{"formula": "C9H14N4O", "space_group": "P-1", "property": "spin–orbit splittings at the band edges", "method": {"name": "r²SCAN with spin–orbit coupling", "program": "dft", "known_error": "In our tests on 11 semiconductors with no atom heavier than tellurium, r²SCAN's split-off energies were typically 5% under the measured ones (in Carrier and Wei, arXiv:cond-mat/0403409), while its gaps are usually too narrow, and its spin splittings have had only one test against measurement (Sakano et al., arXiv:1205.3005)."}, "notes": ["The bands, and so the gap, were made self-consistent with spin–orbit coupling, with no atom moved.", "The crystal has an inversion, which with time reversal keeps every level twofold, so no band's spins are split.", "Coordinates of k are in the reciprocal axes of the conventional cell.", "The remaining notes are on the crystal's structure and ground state.", "In a crystal of molecules, the gap in r²SCAN+rVV10 was typically 35 to 45% narrower than by G₀W₀ in our tests."], "structure": {"cell": {"a": 6.325, "b": 8.109, "c": 9.042, "alpha": 105.7, "beta": 91.21, "gamma": 93.62}, "sites": [["C", "2i", -0.0132, 0.3457, 0.1416], ["C", "2i", 0.05, 0.422, 0.3142], ["C", "2i", 0.2062, 0.1124, 0.1244], ["C", "2i", 0.2518, 0.025, 0.6669], ["C", "2i", 0.278, 0.3802, 0.3413], ["C", "2i", 0.2792, 0.1829, 0.2966], ["C", "2i", 0.3489, 0.3675, 0.0683], ["C", "2i", 0.4244, 0.4523, 0.2376], ["C", "2i", 0.484, 0.1172, 0.3288], ["H", "2i", -0.0149, 0.1432, 0.6484], ["H", "2i", 0.056, 0.6323, 0.6145], ["H", "2i", 0.0488, 0.5526, 0.9113], ["H", "2i", 0.039, 0.561, 0.3486], ["H", "2i", 0.0647, 0.0254, 0.1135], ["H", "2i", 0.1135, 0.1952, 0.8319], ["H", "2i", 0.1542, 0.7437, 0.8747], ["H", "2i", 0.1654, 0.1364, 0.3688], ["H", "2i", 0.312, 0.4645, 0.0101], ["H", "2i", 0.3295, 0.0415, 0.058], ["H", "2i", 0.3275, 0.4335, 0.4622], ["H", "2i", 0.4197, 0.5918, 0.2668], ["H", "2i", 0.4112, 0.5734, 0.7423], ["H", "2i", 0.4693, 0.2912, 0.0025], ["O", "2i", 0.4165, 0.8138, 0.5345], ["N", "2i", 0.12, 0.1516, 0.7142], ["N", "2i", 0.1573, 0.2513, 0.0569], ["N", "2i", 0.2354, 0.9093, 0.5315], ["N", "2i", 0.423, 0.0102, 0.7579]], "relaxed_in": "r²SCAN+rVV10", "starting_structure": "a measured one from the Crystallography Open Database"}, "values": {"r²SCAN_gap_without_the_coupling_eV": 3.96, "r²SCAN_gap_with_the_coupling_eV": 3.96, "valence_top_at": "near k = (0.42, −0.5, 0.25)", "conduction_bottom_at": "near k = (0.12, 0.29, −0.5)", "valence_spin_splitting_meV": 0, "valence_spin_splitting_coefficient_α_eV_Å": 0, "conduction_spin_splitting_meV": 0, "conduction_spin_splitting_coefficient_α_eV_Å": 0}, "ground_state": {"method": "r²SCAN+rVV10", "program": "dft", "energy_above_hull_meV_per_atom": 208, "magnetic_order": "none"}, "notes_on_the_results": {"notes": ["Without the coupling, neither edge is a threefold level that lies clear of the other bands, so no split-off energy is given.", "The remaining notes are on the crystal's structure and ground state.", "Its volume ends 8% smaller than in the measured structure from which it began. The calculation leaves out thermal and zero-point expansion."]}, "run_times": {"this_property": ["r²SCAN single point, 2 runs (56 atoms): 6 s (24 k-points) and 17 s (96 k-points) on 16 vCPUs (AMD EPYC).", "r²SCAN single point with band energies, 2 runs (56 atoms, 24 k-points): 12 s (bands at 53 k-points) and 15 s (bands at 94 k-points) on 16 vCPUs (AMD EPYC).", "r²SCAN+SOC single point with band energies (56 atoms, 24 k-points, with a search for the band edges over many further k-points): 19 s on 16 vCPUs (AMD EPYC).", "Together these used 18 vCPU-minutes."]}}